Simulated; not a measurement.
{"formula": "PbCd2NpO6", "space_group": "R3", "property": "Mössbauer parameters", "of": {"nucleus": "237Np"}, "method": {"name": "r²SCAN", "program": "dft", "known_error": "In our tests its isomer shifts missed 6 measured ones by 6 mm/s on average, of a range of 92."}, "notes": ["The parameters are for atoms at rest. They are calculated with harder PAW data than usual. Velocities are for the γ ray of 59.54 keV. They are calculated without the U, on the structure and in the magnetic order that r²SCAN+U gave. The coupling is eQVzz, for the ground level's tabulated quadrupole moment Q of +3886 mb (Stone, IAEA, INDC(NDS)-0833, 2021).", "The isomer shift is against NpAl₂, from the density at the nucleus by a straight line that is fitted to the measured shifts of 6 sites. So few sites, of which only one is in a metal, make the known error itself unsure. The one of Np(VI) was missed by 16 mm/s when it was left out of the fit. We haven't compared this nucleus's calculated couplings with measured ones.", "Spin–orbit coupling is left out, which can move the gradients at and beside Pb and Np. In our tests it moved some heavy elements' by next to nothing, and Bi's in Bi₂Se₃ by over half.", "The gradients are those of the magnetic state, whose order, uneven filling of the orbitals or slight distortion can give a site a gradient or an asymmetry that the structure's symmetry forbids.", "The line was fitted to shifts from −57 to +35 mm/s, so one outside that range may be further off.", "The remaining notes are on the crystal's structure and ground state.", "The ground state's moments on neptunium are the spins alone, without the orbital moments that spin–orbit coupling brings. The real moments on neptunium, and their order, may be quite different, or they may vanish.", "With spin–orbit coupling a gap in r²SCAN+U is usually too narrow, so it needn't be nearer the real one than the gap without.", "r²SCAN+U can choose the wrong magnetic order, or give one to a crystal that really has none."], "caution": "The crystal's structure or ground state is in some doubt; see the notes after the results.", "structure": {"cell": {"a": 5.794, "c": 15.598}, "sites": [["Pb", "3a", 0, 0, 0], ["Cd", "3a", 0, 0, 0.2118], ["Cd", "3a", 0, 0, 0.7261], ["Np", "3a", 0, 0, 0.5154], ["O", "9b", 0.0318, 0.3509, 0.1135], ["O", "9b", 0.0607, 0.678, 0.2667]], "relaxed_in": "r²SCAN+U (U = 1 eV on Np)", "starting_structure": "a calculated one from the Alexandria database"}, "values": {"sites": {"Np": {"isomer_shift_mm_per_s": -59, "quadrupole_coupling_mm_per_s": null}}}, "ground_state": {"method": "r²SCAN+U", "program": "dft", "energy_above_hull_meV_per_atom": 56, "magnetic_order": "antiferromagnetic"}, "notes_on_the_results": {"notes": ["At Np the calculation gives a quadrupole coupling eQVzz of −2.63 mm/s, from Vzz = −1.34 along c and η = 0.01, with Vzz in 10²¹ V/m².", "No quadrupole coupling is given as a value, since the f shell may be partly filled, and this calculation can't be relied on for which of its orbitals are filled.", "No hyperfine field is given, since at Np it usually comes mostly from the 5f electrons' orbital moment, which needs spin–orbit coupling.", "The remaining notes are on the crystal's structure and ground state.", "The electrons with a U may settle in several states, and this is the lowest that a search found in this cell."]}, "run_times": {"this_property": ["r²SCAN single point, 2 runs (20 atoms, spin-polarised): 47 s (32 k-points) and 2.5 min (144 k-points) on 16 vCPUs (Intel Xeon).", "r²SCAN single point with electric field gradients (20 atoms, 144 k-points, spin-polarised, 800 eV cutoff): 5.2 min on 16 vCPUs (Intel Xeon).", "Together these used 2.2 vCPU-hours."]}}